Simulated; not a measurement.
{"formula": "LaMgAuSn", "space_group": "F-43m", "property": "band gap", "method": {"name": "HSE06, without phonons or spin–orbit coupling, but for the values that name the coupling", "program": "dft", "known_error": "In our tests HSE06 closed several narrow gaps, of up to 0.3 eV, and an optical one of 0.75 eV. A zero can also be false where the real crystal has a lower symmetry."}, "values": {"band_gap_eV": 0.0, "band_gap_with_spin_orbit_eV": 0.0}, "structure": {"cell": {"a": 7.372}, "sites": [["La", "4a", 0, 0, 0], ["Mg", "4b", 0.5, 0.5, 0.5], ["Au", "4c", 0.25, 0.25, 0.25], ["Sn", "4d", 0.75, 0.75, 0.75]], "relaxed_in": "r²SCAN", "starting_structure": "a calculated one from the Alexandria database"}, "ground_state": {"method": "r²SCAN", "program": "dft", "energy_above_hull_meV_per_atom": 140, "band_gap_eV": 0.0, "band_gap_with_spin_orbit_eV": 0.0, "magnetic_order": "none"}, "notes_on_the_results": {"notes": ["The valence and conduction bands overlap, by at least 0.27 eV.", "When HSE06 is made self-consistent with spin–orbit coupling, any gap is still under 0.05 eV."]}, "run_times": {"this_property": ["HSE06 single point with band energies (4 atoms, 5×5×5 k-mesh, bands at 9 k-points): 13 s on 16 vCPUs (AMD EPYC).", "HSE06+SOC single point with band energies (4 atoms, 5×5×5 k-mesh, bands at 4 k-points): 88 s on 16 vCPUs (AMD EPYC).", "Together these used 27 vCPU-minutes."]}}